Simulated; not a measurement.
{"formula": "MoTeS", "space_group": "R3m", "property": "large polarons", "method": {"name": "r²SCAN+rVV10, by Fröhlich's model and Feynman's solution of it, from the band masses, the Born charges and the vibrations at Γ, with the response to a field in r²SCAN", "program": "dft", "known_error": "In our tests on six simple semiconductors and halides, the electrons' coupling lay within 20% of the value that follows from measurements in five (listed by Devreese, arXiv:cond-mat/0004497) and was half of it in CuCl (whose measured phonon we took from memory), and holes, edges of d or f bands and compounds of Pb, Bi or Po weren't tested."}, "notes": ["Spin–orbit coupling is left out. Where an edge is made of the levels of Te, other than s levels, it can change that carrier's mass severalfold, and the other values change with the mass.", "Masses are in electron masses, at the polar phonons' energy from each band edge, and α is the Fröhlich coupling. The model leaves out short-range forces, which can trap a carrier whatever its α.", "Here k is in the reciprocal vectors of the cell that is given.", "The remaining notes are on the crystal's structure and ground state.", "Without spin–orbit coupling, a narrow gap in r²SCAN+rVV10 of a compound of Sb, Te, Hg or Tl can be too wide as well as too narrow."], "caution": "Some of these results are doubtful; see the notes after them.", "values": {"electron_frohlich_coupling": 0.077, "electron_polaron_binding_meV": 1.9, "electron_polaron_mass_m_e": 0.64, "hole_frohlich_coupling": 0.095, "hole_polaron_binding_meV": 2.4, "hole_polaron_mass_m_e": 0.95, "mean_longitudinal_polar_phonon_meV": 25}, "structure": {"cell": {"a": 3.355, "c": 19.643}, "sites": [["Mo", "3a", 0, 0, 0], ["Te", "3a", 0, 0, 0.4298], ["S", "3a", 0, 0, 0.2588]], "relaxed_in": "r²SCAN+rVV10", "starting_structure": "a calculated one from the Open Quantum Materials Database"}, "ground_state": {"method": "r²SCAN+rVV10", "program": "dft", "energy_above_hull_meV_per_atom": 56, "magnetic_order": "none"}, "notes_on_the_results": {"notes": ["ε∞ is 14.72 and ε₀ is 15.7, and 1/ε∞ − 1/ε₀, as a mean over directions, is 0.00405. The longitudinal polar modes that screen most lie between 21 and 42 meV.", "Electrons, at a point near k = (0.2, 0.2, 0): the conductivity mass is 0.63, and α uses ⟨√m⟩² = 0.64. Summed over the polar modes, α is 0.08, and with a mean phonon of 25 meV the length √(ħ/2mω) is 15.5 Å. The polaron is bound by 1.9 meV, and its mass is 0.64. Another valley at a point near k = (0.33, 0.33, 0), 0.11 eV further from the gap, is left out.", "Holes, at the zone-boundary point k = (0, 0, 1.5): the conductivity mass is 0.93, and α uses ⟨√m⟩² = 0.98. Summed over the polar modes, α is 0.09, and with a mean phonon of 25 meV the length √(ħ/2mω) is 12.5 Å. The polaron is bound by 2.4 meV, and its mass is 0.95.", "With so narrow a calculated gap, ε∞ and a light band's mass can be far off, and the polarons' values with them."]}, "run_times": {"this_property": ["r²SCAN+rVV10 finite-difference Γ-point phonons with their ground state (3 atoms, 256 k-points): 42 s on 4 vCPUs (Intel Xeon).", "r²SCAN DFPT permittivity and Born charges with their ground state (3 atoms, 256 k-points, further k-points of its own for the field's response): 37 s on 4 vCPUs (Intel Xeon).", "r²SCAN+rVV10 single point with band energies, 5 runs (3 atoms, 432 k-points): from 4 s (bands at 8 k-points) to 12 s (bands at 197 k-points) on 4 vCPUs (Intel Xeon), summing to 38 s.", "Together these used 7.8 vCPU-minutes."]}}